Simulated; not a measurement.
{"formula": "Ca3Mn2O7", "space_group": "Cmcm", "property": "electric field gradients and quadrupole couplings", "method": {"name": "r²SCAN+U (U = 1.7 eV on Mn)", "program": "dft", "known_error": "In our tests on 74 crystals, none a known magnet or with a U, 83 quadrupole couplings lay typically 10% from the measured ones, but small ones can be far off, and in four salts with nearly degenerate d orbitals Fe's Mössbauer splittings were mostly 1.6 to 3 times too large."}, "notes": ["The gradients are for atoms at rest. Vzz is the tensor's principal value of largest size. A coupling is the size of eQVzz/h, for the isotope's tabulated quadrupole moment Q (Stone, IAEA, INDC(NDS)-0833, 2021). A site's number counts its element's sites in the structure's order.", "The gradients are those of the magnetic state, whose order, uneven filling of the orbitals or slight distortion can give a site a gradient or an asymmetry that the structure's symmetry forbids. Where it makes a site's atoms differ, the largest is given. An NQR line leaves out the hyperfine field of that order, which would split it.", "The remaining notes are on the crystal's structure and ground state.", "In our tests on oxides, the gap in r²SCAN with a U missed measured ones by 0.5 eV on average, and was about as often too wide as too narrow.", "r²SCAN+U can choose the wrong magnetic order, or give one to a crystal that really has none."], "values": {"sites": {"Ca1": {"Vzz_1e21_V_per_m2": -1.92, "asymmetry": 0.73, "isotope": "43Ca", "quadrupole_coupling_size_MHz": 1.9, "highest_NQR_line_MHz": 0.383}, "Ca2": {"Vzz_1e21_V_per_m2": -3.07, "asymmetry": 0.03, "isotope": "43Ca", "quadrupole_coupling_size_MHz": 3.03, "highest_NQR_line_MHz": 0.65}, "Mn": {"Vzz_1e21_V_per_m2": -2.22, "asymmetry": 0.19, "Vzz_axis": "towards a neighbouring O", "isotope": "55Mn", "quadrupole_coupling_size_MHz": 17.7, "highest_NQR_line_MHz": 5.27}, "O1": {"Vzz_1e21_V_per_m2": 9.8, "asymmetry": 0.04, "isotope": "17O", "quadrupole_coupling_size_MHz": 6.06, "highest_NQR_line_MHz": 1.82}, "O2": {"Vzz_1e21_V_per_m2": 10.5, "asymmetry": 0.05, "isotope": "17O", "quadrupole_coupling_size_MHz": 6.51, "highest_NQR_line_MHz": 1.95}, "O3": {"Vzz_1e21_V_per_m2": 11.0, "asymmetry": 0.04, "isotope": "17O", "quadrupole_coupling_size_MHz": 6.79, "highest_NQR_line_MHz": 2.04}, "O4": {"Vzz_1e21_V_per_m2": 7.35, "asymmetry": 0.19, "isotope": "17O", "quadrupole_coupling_size_MHz": 4.55, "highest_NQR_line_MHz": 1.35}}}, "structure": {"cell": {"a": 19.068, "b": 5.318, "c": 5.237}, "sites": [["Ca", "4c", 0, 0.2447, 0.25], ["Ca", "8g", 0.1854, 0.2387, 0.25], ["Mn", "8g", 0.0986, 0.7482, 0.25], ["O", "4c", 0, 0.683, 0.25], ["O", "8e", 0.0849, 0, 0], ["O", "8e", 0.3886, 0, 0], ["O", "8g", 0.1964, 0.7999, 0.25]], "relaxed_in": "r²SCAN+U (U = 1.7 eV on Mn)", "starting_structure": "a calculated one from the Materials Project"}, "ground_state": {"method": "r²SCAN+U", "program": "dft", "energy_above_hull_meV_per_atom": 10, "magnetic_order": "antiferromagnetic"}, "notes_on_the_results": {"notes": ["By Löwdin's projections, Mn's d orbitals hold 4.99 electrons, and dxy + dx²−y² − (dxz + dyz)/2 − dz² is −0.06, with z along the axis of Vzz. These counts move charge from anions to cations, so they compare only between sites with like neighbours, and to about 0.03 electron. A positive imbalance makes Vzz more positive, but uneven p orbitals, which aren't counted, often outweigh it."]}, "run_times": {"this_property": ["r²SCAN+U single point with electric field gradients (48 atoms, 72 k-points, spin-polarised): 40 s on 16 vCPUs (AMD EPYC).", "r²SCAN+U single point (48 atoms, 72 k-points, spin-polarised): 64 s on 16 vCPUs (AMD EPYC).", "Together these used 28 vCPU-minutes."]}}